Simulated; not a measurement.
{"series": "Capture at the (+1/0) level of defects on a site of Al in zinc-blende AlAs", "what_changes": "the atom that is put in", "about": "These values are gathered from the members' own records, and the series may have further members that aren't given here. A pair of members is compared in the methods that have both. The methods disagree on it if two put it in opposite orders, each by more than any stated margin, and it's otherwise too close to tell if one is within that margin. Signs are counted likewise. A percentage is null where the mean size is within the margin. Agreement between methods doesn't show that they're right.", "quantities": [{"quantity": "the level above the valence band, in eV", "methods_and_checks": ["DFT, in supercells of 120 to 224 sites, with the screened hybrid HSE06, r²SCAN with 1/ε∞ of exact exchange (DD-r²SCAN), the middle-range hybrid HISS and plain r²SCAN. Each has its own band edges and its own curves, along the line between the two charges' minima. A small v is a vacancy. HSE06's levels passed their lab check, missing 55 measured ones, mostly in Si, Ge and GaN, by 0.13 eV on average (10% of the gap), while HISS's and r²SCAN's failed it. HSE06's differences within a host missed by 0.14 eV, nearly their own mean size, its only three in oxides were about 0.4 eV too shallow, and no gate oxide or silicon nitride was checked."], "members": [{"member": "v_Al", "note": "Its own record has further notes. It's outside the gap in r²SCAN. The search for starts, in HSE06 or r²SCAN, met a state well under its own lowest v_Al(+1), at this charge or another, in which the host had rearranged further or another defect had formed. That state wasn't taken as a start.", "HSE06": 0.04, "DD-r²SCAN": 0.16, "HISS": 0.3}, {"member": "Ti_Al", "HSE06": 0.65, "DD-r²SCAN": 0.82, "HISS": 0.47, "r²SCAN": 0.75}, {"member": "Cr_Al", "note": "Its own record has further notes.", "HSE06": 0.34, "DD-r²SCAN": 0.48, "HISS": 0.33, "r²SCAN": 0.41}, {"member": "Mn_Al", "note": "Its own record has further notes.", "HSE06": 0.02, "DD-r²SCAN": 0.12, "HISS": 0.03, "r²SCAN": 0.05}, {"member": "Cu_Al", "note": "Its own record has further notes.", "HSE06": 0.08, "DD-r²SCAN": 0.17, "HISS": 0.16, "r²SCAN": 0.03}, {"member": "Ge_Al", "HSE06": 1.87, "DD-r²SCAN": 1.94, "HISS": 2.15, "r²SCAN": 1.57}, {"member": "As_Al", "HSE06": 1.12, "DD-r²SCAN": 1.21, "HISS": 1.38, "r²SCAN": 0.87}]}, {"quantity": "the mean of the two charges' relaxation energies, in eV", "methods_and_checks": ["DFT, in supercells of 120 to 224 sites, with the screened hybrid HSE06, r²SCAN with 1/ε∞ of exact exchange (DD-r²SCAN), the middle-range hybrid HISS and plain r²SCAN. Each has its own band edges and its own curves, along the line between the two charges' minima. A small v is a vacancy. These missed their lab check: 20 in HSE06, mostly in GaN, were too large by 0.17 eV on average (53% of their mean), as an offset and not a factor, though changes within a host were good to 28%."], "members": [{"member": "v_Al", "note": "Its own record has further notes. r²SCAN's rests on an extended curve.", "HSE06": 0.2, "DD-r²SCAN": 0.21, "HISS": 0.26, "r²SCAN": 0.1}, {"member": "Ti_Al", "HSE06": 0.18, "DD-r²SCAN": 0.18, "HISS": 0.22, "r²SCAN": 0.15}, {"member": "Cr_Al", "note": "Its own record has further notes.", "HSE06": 0.19, "DD-r²SCAN": 0.19, "HISS": 0.19, "r²SCAN": 0.19}, {"member": "Mn_Al", "note": "Its own record has further notes. HSE06's, DD-r²SCAN's and HISS's rest on an extended curve.", "HSE06": 0.1, "DD-r²SCAN": 0.11, "HISS": 0.15}, {"member": "Cu_Al", "note": "Its own record has further notes. HSE06's and r²SCAN's rest on an extended curve.", "HSE06": 0.15, "DD-r²SCAN": 0.14, "HISS": 0.19}, {"member": "Ge_Al", "HSE06": 0.21, "DD-r²SCAN": 0.23, "HISS": 0.23, "r²SCAN": 0.2}, {"member": "As_Al", "HSE06": 0.16, "DD-r²SCAN": 0.16, "HISS": 0.17, "r²SCAN": 0.15}]}, {"quantity": "the classical barrier to capturing an electron, in eV, where the level is in the gap and the curves give one under 2.5", "methods_and_checks": ["DFT, in supercells of 120 to 224 sites, with the screened hybrid HSE06, r²SCAN with 1/ε∞ of exact exchange (DD-r²SCAN), the middle-range hybrid HISS and plain r²SCAN. Each has its own band edges and its own curves, along the line between the two charges' minima. A small v is a vacancy. These missed their lab check: half of 16 in HSE06 were 0.12 to 2.3 eV where the measured activation energy is under 0.09, so a high one doesn't show that the real capture is slow."], "members": [{"member": "v_Al", "note": "Its own record has further notes. HSE06's is over 2.5."}, {"member": "Ti_Al"}, {"member": "Cr_Al", "note": "Its own record has further notes. HSE06's is over 2.5. r²SCAN's rests on an extended curve."}, {"member": "Mn_Al", "note": "Its own record has further notes. HSE06's is over 2.5."}, {"member": "Cu_Al", "note": "Its own record has further notes. HSE06's is over 2.5."}, {"member": "Ge_Al", "note": "HSE06's, DD-r²SCAN's and r²SCAN's rest on an extended curve.", "HSE06": 0.0, "DD-r²SCAN": 0.05, "HISS": 0.0, "r²SCAN": 0.0}, {"member": "As_Al", "note": "HSE06's, HISS's and r²SCAN's rest on an extended curve."}]}, {"quantity": "the classical barrier to capturing a hole, in eV, where the level is in the gap and the curves give one under 2.5", "methods_and_checks": ["DFT, in supercells of 120 to 224 sites, with the screened hybrid HSE06, r²SCAN with 1/ε∞ of exact exchange (DD-r²SCAN), the middle-range hybrid HISS and plain r²SCAN. Each has its own band edges and its own curves, along the line between the two charges' minima. A small v is a vacancy. These missed their lab check: half of 16 in HSE06 were 0.12 to 2.3 eV where the measured activation energy is under 0.09, so a high one doesn't show that the real capture is slow."], "members": [{"member": "v_Al", "note": "Its own record has further notes.", "HSE06": 0.04, "DD-r²SCAN": 0.0, "HISS": 0.0}, {"member": "Ti_Al", "HISS": 0.08}, {"member": "Cr_Al", "note": "Its own record has further notes. HSE06's, DD-r²SCAN's, HISS's and r²SCAN's rest on an extended curve.", "HSE06": 0.04, "HISS": 0.03, "r²SCAN": 0.08}, {"member": "Mn_Al", "note": "Its own record has further notes. DD-r²SCAN's rests on an extended curve.", "HSE06": 0.02, "DD-r²SCAN": 0.0, "HISS": 0.02, "r²SCAN": 0.0}, {"member": "Cu_Al", "note": "Its own record has further notes. HSE06's, DD-r²SCAN's and r²SCAN's rest on an extended curve.", "HSE06": 0.01, "DD-r²SCAN": 0.0, "HISS": 0.0, "r²SCAN": 0.0}, {"member": "Ge_Al", "note": "HSE06's is over 2.5."}, {"member": "As_Al"}]}]}